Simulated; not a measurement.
{"formula": "Sc2NiRu5B2", "space_group": "P4/mbm", "property": "Bader charges", "method": {"name": "r²SCAN, with Bader's analysis of the density", "program": "our DFT code", "known_error": "In our tests on over 100 crystals, our DFT code's and VASP's mean charges of an element differed by 0.01 e in the median, and by about 0.3 e at most, in perchlorates, where our DFT code's match a calculation with all the electrons."}, "notes": ["A Bader charge is not an oxidation state: in a salt it's usually smaller, and in an alloy it also counts how the atoms share the space.", "Our own script averages the atoms' charges, and gives any maximum of the density on a bond between two like atoms of a non-metal or metalloid to those atoms.", "Electrons between the atoms, as in an electride, count as an atom's unless the density has a maximum there."], "structure": {"cell": {"a": 9.188, "c": 3.015}, "sites": [["Sc", "4g", 0.1742, 0.6742, 0], ["Ni", "2a", 0, 0, 0], ["Ru", "2c", 0, 0.5, 0.5], ["Ru", "8j", 0.0718, 0.2111, 0.5], ["B", "4g", 0.3743, 0.8743, 0]], "relaxed_in": "r²SCAN", "starting_structure": "a calculated one from the Alexandria database"}, "values": {"mean_charges_e": {"Sc": 1.58, "Ni": -0.14, "Ru": -0.46, "B": -0.37}, "mean_basin_volumes_Å3": {"Sc": 9.5, "Ni": 11.6, "Ru": 16.2, "B": 7.8}}, "ground_state": {"method": "r²SCAN", "program": "our DFT code", "energy_above_hull_meV_per_atom": 50, "magnetic_order": "none"}, "run_times": {"this_property": ["Our DFT code, r²SCAN single point with Bader charges (20 atoms, 352 k-points): 35 s on 16 vCPUs (Intel Xeon)."]}}